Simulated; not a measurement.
{"material": "amorphous SiO₂/largely crystalline HfO₂ with an oxide layer of 75% V and 25% Sr", "family": "dipole layers between amorphous silica and largely crystalline hafnia", "design": {"dopant": "V", "codopant": "Sr", "share": 25}, "added_cations_1e14_per_cm2": {"Sr": 1.81, "V": 5.44}, "method": "Learned potentials made this structure. NEP89 quenched the two films, and PET-MAD relaxed them, and then, with every mass set to 25 u, melted the middle of the stack at 5000 K, held it at 3200 K for 4.5 ps, cooled it to 1400 K in 9 ps and then to 100 K, and relaxed it. r²SCAN at 500 eV (PAW, Γ point, dipole correction) then relaxed it for up to 12 steps, towards 0.12 eV/Å. Atoms tagged 0 stayed where the potentials put them, and those tagged 2 moved as one body. The undoped stacks' and crystalline oxides' values were calculated beforehand in the DFT code, with the same PAW files. A threshold shift is the vacuum step of a blank, which is the same stack with a layer of HfO₂, less this stack's.", "check_against_measurements": "This method missed its check: for six elements, differences between mean shifts were 0.32 V off, where 0.25 was allowed and predicting no change gives 0.44. That supports a large change's direction, and not its size. The other quantities are unchecked. Measured with Sr alone, in other stacks: the most negative of five caps of unknown dose (Kirsch et al., Applied Physics Letters, 2008), whose shifts were 0.25 to 0.6 V in size (Sivasubramani et al., VLSI Symposium 2007). No measured shift was compared for V.", "limits": "There is no silicon channel, gate metal or fixed charge, and the layer was put at the interface by hand. The potentials have no explicit long-range electrostatics. PET-MAD's energies favour large dipoles more than r²SCAN's do, so it probably exaggerates differences between layers. The slab's free faces can set its gap. The melt's height is fixed by an assumed volume for each oxide, which the added thickness mostly repeats.", "note": "This is one small glass. Its step scatters from glass to glass by 0.6 to 1.2 V, depending on the layer, so only the mean of many is a prediction. A state's shares are as the DFT code divides it among the atoms, and another division would give other shares.", "zero_of_the_shifts": "The blank only adds HfO₂ to HfO₂, which should shift nothing, yet its vacuum step lies 0.26 ± 0.05 V from that of the stack with no layer, for an unknown cause. So the zero of these shifts is unsure by about that much, and those from the blank were mostly more negative than the measured ones.", "threshold_shift_of_all_cells_V": {"mean": -0.378, "standard_error": 0.071, "cells": 126, "mean_from_the_stack_with_no_layer": -0.111}, "r2SCAN": {"vacuum_step_hafnia_less_silica_eV": -1.385, "slab_gap_eV": 2.361, "highest_filled_state_shares": {"Si": 0.04, "O": 0.93, "Hf": 0.0, "V": 0.02, "Sr": 0.01}, "lowest_empty_state_shares": {"Si": 0.0, "O": 0.22, "Hf": 0.04, "V": 0.74, "Sr": 0.0}, "threshold_shift_V": -0.532, "largest_force_left_eV_per_angstrom": 0.111, "dopants": {"Sr": {"effective_coordination_number": 4.71, "oxygen_bond_angstrom": 2.559, "share_of_its_oxygens_on_Si": 0.36, "share_of_its_oxygens_on_Hf": 0.27}, "V": {"effective_coordination_number": 3.69, "oxygen_bond_angstrom": 1.735, "share_of_its_oxygens_on_Si": 0.16, "share_of_its_oxygens_on_Hf": 0.52}}, "Si_O_Si_bridges": 45, "oxygens_on_one_Si": 6, "O_O_bonds": 0}, "structure_from_the_learned_potentials": {"cell_angstrom": [10.5, 10.5, 30.0], "elements": "Si Si O O Si O Si O O O O O Si O O O Si O O O O Si O O Si O O O O O Si O O O O O O Si O O Si O O O Si O O O O O O Si O Si O O O Si O Si Si O Si Si Si Si Si O Si O Si O O O O Hf O Hf O O Hf O O Hf Hf Hf O Hf Hf O Hf O O O O O O O O Hf Hf O O O Hf Hf O Hf O O O O O Hf O O Hf Hf O O O Hf O O O O O Hf O O O Hf Hf O O O O Hf Hf Hf O O O O V V O O O O O V O Sr O O O O O V O O V O O O V Sr O", "tags": "1110110010101001010011110011100110001110111001110010000001111010000001102221222211111211211112222121222122122211211222111121112111222122112121211111111111111111111111111", "positions_angstrom": [[10.026, 7.425, 11.769], [10.104, 4.517, 11.452], [9.618, 7.545, 10.174], [8.092, 8.083, 7.884], [0.191, 2.817, 9.202], [8.708, 7.585, 12.702], [3.524, 4.917, 7.909], [3.116, 3.634, 6.965], [2.424, 9.371, 10.716], [4.098, 6.416, 5.418], [4.271, 3.472, 11.633], [0.769, 2.7, 5.988], [1.64, 9.746, 12.116], [2.774, 8.664, 6.388], [2.64, 6.227, 7.55], [7.354, 0.979, 9.929], [5.498, 5.743, 6.05], [0.312, 4.231, 10.008], [1.29, 6.825, 5.462], [4.812, 10.078, 5.982], [5.171, 9.812, 10.344], [4.501, 4.838, 10.753], [0.149, 5.924, 12.042], [3.344, 1.162, 10.691], [6.309, 0.128, 6.176], [5.06, 5.32, 7.556], [3.057, 9.653, 15.928], [4.328, 6.135, 11.671], [3.472, 4.719, 9.506], [6.863, 2.955, 7.619], [2.055, 2.389, 6.945], [5.232, 2.229, 9.413], [2.796, 9.912, 13.256], [10.346, 6.828, 7.803], [1.585, 2.335, 8.503], [8.13, 5.674, 8.897], [0.812, 0.632, 12.235], [6.472, 0.077, 10.985], [5.73, 1.289, 11.896], [6.619, 6.899, 5.994], [10.083, 1.656, 11.908], [10.12, 1.754, 10.262], [7.032, 6.978, 10.854], [3.594, 10.123, 8.417], [2.75, 7.057, 6.157], [8.472, 4.664, 11.293], [6.036, 4.688, 10.237], [7.156, 9.457, 11.903], [6.418, 1.572, 5.416], [9.166, 7.465, 5.562], [8.7, 1.28, 12.546], [3.431, 10.082, 6.81], [10.021, 4.987, 6.051], [7.791, 7.989, 6.276], [2.642, 0.963, 6.446], [6.151, 4.342, 5.442], [6.517, 0.387, 7.761], [3.646, 9.264, 14.464], [0.624, 8.495, 12.254], [3.622, 10.195, 10.014], [4.638, 2.083, 10.926], [9.66, 3.036, 7.972], [7.414, 5.49, 10.349], [9.029, 7.041, 8.723], [10.364, 6.546, 6.192], [6.956, 3.012, 5.986], [6.589, 1.735, 8.646], [8.534, 3.008, 5.589], [9.867, 3.431, 6.397], [10.492, 3.241, 12.416], [7.149, 7.829, 12.247], [7.341, 9.453, 5.723], [5.956, 7.418, 24.577], [8.348, 9.167, 22.57], [3.148, 0.418, 24.525], [5.581, 4.088, 19.219], [5.627, 2.168, 22.766], [9.765, 0.414, 23.055], [5.956, 0.418, 24.578], [3.099, 9.169, 22.568], [0.234, 0.404, 19.223], [5.097, 0.27, 17.116], [4.218, 3.838, 20.747], [2.751, 2.13, 20.439], [7.939, 2.196, 20.481], [7.1, 9.167, 24.155], [1.73, 3.949, 20.712], [5.465, 0.386, 19.221], [4.514, 7.418, 23.051], [1.905, 10.202, 18.192], [5.501, 7.433, 19.2], [4.272, 9.118, 19.056], [6.035, 7.33, 13.258], [5.627, 5.667, 22.765], [3.098, 2.169, 22.568], [0.706, 0.415, 24.581], [3.098, 5.671, 22.568], [4.202, 5.778, 18.933], [8.396, 3.919, 24.529], [8.131, 5.763, 20.488], [1.852, 5.665, 24.156], [5.956, 3.919, 24.579], [0.377, 9.166, 22.768], [9.678, 1.59, 15.23], [7.101, 5.667, 24.156], [1.851, 2.166, 24.156], [5.302, 4.153, 17.165], [7.101, 2.167, 24.156], [0.706, 3.916, 24.584], [3.147, 3.918, 24.524], [9.654, 0.56, 17.437], [4.188, 7.392, 20.933], [8.348, 2.169, 22.571], [6.088, 9.204, 16.428], [9.87, 8.988, 19.182], [3.148, 7.418, 24.527], [9.764, 7.416, 23.056], [4.515, 3.919, 23.051], [4.262, 0.454, 20.942], [9.502, 3.965, 20.899], [6.989, 3.99, 20.753], [2.809, 5.709, 20.395], [0.376, 5.666, 22.769], [5.372, 7.361, 16.997], [10.404, 3.731, 16.949], [1.689, 0.312, 20.71], [0.376, 2.166, 22.771], [0.22, 3.999, 19.263], [7.8, 2.924, 16.367], [9.473, 0.53, 20.84], [0.708, 7.416, 24.58], [1.853, 9.164, 24.155], [9.764, 3.915, 23.056], [9.472, 5.809, 18.928], [8.397, 7.418, 24.53], [8.397, 0.416, 24.528], [0.51, 7.51, 17.463], [8.247, 9.117, 20.433], [4.516, 0.419, 23.053], [2.907, 9.19, 20.495], [5.626, 9.169, 22.765], [6.383, 2.214, 19.066], [8.348, 5.67, 22.571], [0.134, 9.456, 15.253], [0.216, 7.18, 18.964], [4.681, 5.593, 16.519], [3.073, 5.393, 16.362], [1.162, 2.212, 19.06], [3.484, 7.656, 14.19], [6.947, 7.561, 20.638], [1.399, 5.608, 18.923], [4.308, 6.286, 13.497], [3.748, 1.579, 18.731], [7.06, 1.453, 14.097], [9.447, 7.362, 20.988], [3.137, 5.143, 13.655], [2.458, 1.706, 16.307], [5.266, 5.539, 14.89], [6.795, 9.173, 18.514], [9.516, 10.433, 15.779], [9.089, 2.511, 18.805], [7.81, 9.907, 15.61], [9.243, 2.478, 16.931], [1.675, 7.63, 20.165], [6.739, 5.736, 18.965], [5.214, 9.674, 14.624], [3.08, 0.469, 17.162], [1.648, 3.796, 15.084], [7.015, 0.31, 20.589]]}, "structure_after_r2SCAN": {"cell_angstrom": [10.5, 10.5, 30.0], "elements": "Si Si O O Si O Si O O O O O Si O O O Si O O O O Si O O Si O O O O O Si O O O O O O Si O O Si O O O Si O O O O O O Si O Si O O O Si O Si Si O Si Si Si Si Si O Si O Si O O O O Hf O Hf O O Hf O O Hf Hf Hf O Hf Hf O Hf O O O O O O O O Hf Hf O O O Hf Hf O Hf O O O O O Hf O O Hf Hf O O O Hf O O O O O Hf O O O Hf Hf O O O O Hf Hf Hf O O O O V V O O O O O V O Sr O O O O O V O O V O O O V Sr O", "tags": "1110110010101001010011110011100110001110111001110010000001111010000001102221222211111211211112222121222122122211211222111121112111222122112121211111111111111111111111111", "positions_angstrom": [[10.029, 7.414, 11.765], [10.106, 4.511, 11.434], [9.614, 7.539, 10.174], [8.092, 8.083, 7.884], [0.194, 2.82, 9.194], [8.714, 7.583, 12.697], [3.524, 4.917, 7.909], [3.116, 3.634, 6.965], [2.413, 9.37, 10.703], [4.098, 6.416, 5.418], [4.276, 3.471, 11.617], [0.769, 2.7, 5.988], [1.609, 9.755, 12.088], [2.774, 8.664, 6.388], [2.64, 6.227, 7.55], [7.356, 0.991, 9.921], [5.498, 5.743, 6.05], [0.327, 4.232, 10.0], [1.29, 6.825, 5.462], [4.812, 10.078, 5.982], [5.16, 9.816, 10.347], [4.526, 4.822, 10.718], [0.143, 5.911, 12.038], [3.328, 1.167, 10.683], [6.309, 0.128, 6.176], [5.06, 5.32, 7.556], [3.154, 9.557, 15.871], [4.4, 6.149, 11.594], [3.471, 4.7, 9.499], [6.863, 2.955, 7.619], [2.055, 2.389, 6.945], [5.218, 2.216, 9.393], [2.751, 9.999, 13.228], [10.346, 6.828, 7.803], [1.585, 2.335, 8.503], [8.13, 5.674, 8.897], [0.757, 0.624, 12.193], [6.476, 0.076, 10.967], [5.721, 1.287, 11.867], [6.619, 6.899, 5.994], [10.032, 1.649, 11.876], [10.09, 1.764, 10.238], [7.033, 6.947, 10.864], [3.594, 10.123, 8.417], [2.75, 7.057, 6.157], [8.479, 4.646, 11.276], [6.059, 4.639, 10.212], [7.177, 9.444, 11.847], [6.418, 1.572, 5.416], [9.166, 7.465, 5.562], [8.641, 1.279, 12.497], [3.431, 10.082, 6.81], [10.021, 4.987, 6.051], [7.791, 7.989, 6.276], [2.642, 0.963, 6.446], [6.151, 4.342, 5.442], [6.517, 0.387, 7.761], [3.659, 9.288, 14.347], [0.629, 8.482, 12.236], [3.612, 10.196, 10.011], [4.627, 2.078, 10.906], [9.66, 3.036, 7.972], [7.416, 5.473, 10.34], [9.029, 7.041, 8.723], [10.364, 6.546, 6.192], [6.956, 3.012, 5.986], [6.589, 1.735, 8.646], [8.534, 3.008, 5.589], [9.867, 3.431, 6.397], [10.478, 3.226, 12.399], [7.159, 7.83, 12.235], [7.341, 9.453, 5.723], [5.933, 7.467, 24.304], [8.326, 9.216, 22.297], [3.126, 0.466, 24.252], [5.577, 4.096, 18.989], [5.604, 2.217, 22.493], [9.743, 0.463, 22.782], [5.933, 0.467, 24.305], [3.076, 9.217, 22.295], [0.226, 0.493, 19.006], [5.164, 0.314, 16.881], [4.208, 3.868, 20.492], [2.755, 2.187, 20.184], [7.957, 2.232, 20.227], [7.077, 9.216, 23.882], [1.72, 4.011, 20.434], [5.504, 0.426, 18.974], [4.491, 7.466, 22.778], [1.963, 10.186, 18.11], [5.492, 7.465, 18.953], [4.303, 9.176, 18.791], [6.047, 7.375, 13.268], [5.604, 5.716, 22.492], [3.075, 2.218, 22.295], [0.684, 0.463, 24.308], [3.075, 5.72, 22.296], [4.181, 5.807, 18.646], [8.374, 3.967, 24.256], [8.115, 5.788, 20.216], [1.829, 5.714, 23.883], [5.933, 3.968, 24.306], [0.354, 9.215, 22.495], [9.737, 1.619, 15.003], [7.078, 5.716, 23.883], [1.829, 2.214, 23.883], [5.225, 4.105, 16.962], [7.078, 2.215, 23.883], [0.683, 3.964, 24.311], [3.124, 3.966, 24.251], [9.717, 0.524, 17.155], [4.166, 7.442, 20.646], [8.325, 2.217, 22.298], [6.103, 9.188, 16.201], [9.898, 9.066, 18.977], [3.125, 7.467, 24.254], [9.741, 7.464, 22.783], [4.492, 3.967, 22.778], [4.262, 0.499, 20.67], [9.49, 3.987, 20.61], [6.984, 4.021, 20.507], [2.779, 5.787, 20.121], [0.353, 5.714, 22.496], [5.338, 7.372, 16.785], [10.409, 3.733, 16.72], [1.668, 0.4, 20.51], [0.353, 2.215, 22.498], [0.229, 4.037, 18.982], [7.813, 2.855, 16.192], [9.466, 0.587, 20.604], [0.685, 7.464, 24.308], [1.83, 9.213, 23.882], [9.741, 3.964, 22.784], [9.449, 5.839, 18.655], [8.374, 7.467, 24.257], [8.375, 0.465, 24.255], [0.402, 7.579, 17.224], [8.234, 9.151, 20.161], [4.493, 0.468, 22.78], [2.879, 9.276, 20.19], [5.604, 9.217, 22.492], [6.424, 2.25, 18.813], [8.325, 5.718, 22.298], [0.181, 9.475, 14.964], [0.174, 7.227, 18.733], [4.588, 5.578, 16.399], [2.996, 5.338, 16.17], [1.221, 2.264, 18.776], [3.469, 7.698, 14.048], [6.946, 7.587, 20.383], [1.371, 5.676, 18.656], [4.291, 6.302, 13.405], [3.789, 1.616, 18.481], [6.956, 1.463, 14.055], [9.453, 7.383, 20.693], [3.076, 5.203, 13.517], [2.466, 1.599, 16.094], [5.211, 5.522, 14.767], [6.826, 9.184, 18.27], [9.549, 10.431, 15.497], [9.174, 2.414, 18.569], [7.84, 9.884, 15.395], [9.292, 2.435, 16.681], [1.668, 7.676, 19.914], [6.711, 5.754, 18.709], [5.214, 9.756, 14.428], [3.132, 0.444, 17.018], [1.582, 3.717, 14.813], [7.025, 0.343, 20.344]]}, "run_times": ["melt and quench of 2 cells with the learned potential PET-MAD, 64 runs (169 atoms): 2,301 to 7,429 s each on 4 vCPUs (AMD EPYC, Intel Xeon).", "r²SCAN relaxation, 128 runs (169 atoms): 111 to 795 s each on 16 vCPUs (AMD EPYC, Intel Xeon).", "HSE06 single point, 4 runs (169 atoms): 723 to 1,147 s each on 16 vCPUs (AMD EPYC, Intel Xeon)."]}